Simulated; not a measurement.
{"formula": "V4GeC2S", "space_group": "P-6m2", "property": "plasma frequency and Fermi velocity", "method": {"name": "r²SCAN", "program": "The DFT code and BoltzTraP2 26.3.1", "known_error": "In our tests on 28 metals, its plasma frequencies missed the measured ones by 13% in the median and were mostly too high, most of all in the magnets Fe and FeSn, at 1.7 and 2.6 times the measured."}, "notes": ["BoltzTraP2 interpolated the bands from 455 irreducible k-points. The sums over the Fermi surface are at 300 K, without spin–orbit coupling. The plasma frequency is Drude's, unscreened. All electrons are taken to have one mean free path λ, which isn't calculated. Correlations that make electrons heavier are left out."], "values": {"plasma_frequency_eV": 4.03, "rms_fermi_velocity_1e5_m_per_s": 3.27, "resistivity_times_mean_free_path_1e-16_ohm_m2": 11.0, "lowest_plasma_frequency_eV": 3.45, "highest_plasma_frequency_eV": 4.29, "resistivity_times_mean_free_path_along_best_axis_1e-16_ohm_m2": 9.64, "resistivity_times_mean_free_path_along_worst_axis_1e-16_ohm_m2": 15.3}, "structure": {"cell": {"a": 3.061, "c": 11.308}, "sites": [["V", "2g", 0, 0, 0.3551], ["V", "2h", "1/3", "2/3", 0.1719], ["Ge", "1a", 0, 0, 0], ["C", "2i", "2/3", "1/3", 0.2604], ["S", "1d", "1/3", "2/3", 0.5]], "relaxed_in": "r²SCAN", "starting_structure": "a calculated one from the Open Quantum Materials Database"}, "ground_state": {"method": "r²SCAN", "program": "dft", "energy_above_hull_meV_per_atom": 70, "magnetic_order": "none"}, "notes_on_the_results": {"notes": ["The plasma frequency is 4.29 eV in the ab plane and 3.45 along c, with a root mean square of 4.03. On their own k-mesh, these sums have 0.67 states per eV and atom at the Fermi level.", "The resistivity times λ is 9.64 × 10⁻¹⁶ Ω m² in the ab plane and 15.3 along c, with a harmonic mean of 11.0."]}, "run_times": {"this_property": ["r²SCAN single point with band energies, 2 runs (8 atoms, 676 k-points): 14 s (bands at 81 k-points) and 19 s (bands at 192 k-points) on 4 vCPUs (AMD EPYC).", "r²SCAN single point with band energies, 3 runs (8 atoms, 676 k-points): from 10 s to 16 s (both of those: bands at 320 k-points) on 16 vCPUs (AMD EPYC), summing to 37 s.", "BoltzTraP2, band interpolation and Boltzmann transport, 3 runs (8 atoms, 6 bands): from 3 s (81 irreducible k-points) to 6 s (455 irreducible k-points) on 4 vCPUs (AMD EPYC), summing to 13 s.", "Together these used 13 vCPU-minutes."]}}